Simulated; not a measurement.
{"formula": "LaFe2Si", "space_group": "R3m", "property": "magnetocrystalline anisotropy and orbital moments", "method": {"name": "r²SCAN with spin–orbit coupling, in the projected form, by second variation, summed by tetrahedra", "program": "dft", "known_error": "On 20 ferromagnetic metals in our tests, given their measured structures and orders, it had the measured easy direction for 16 and the anisotropy constant within a factor of two for 10, but another order can reverse its sign. r²SCAN has no unique form for spins that can tilt. On 60 random magnets with small cells, in the DFT code but with smearing, older PAW data and coarser k-meshes, the spin–orbit part in its multicollinear form, which we trust less, differed from the projected form's by a median of 21%, and had the other sign for 6. In the projected form, second variation came within 10% of self-consistent runs for 56 of the 58 of those that had both."}, "notes": ["The anisotropy field is 2K/M, the magnetic hardness is √(K/μ₀M²), and the bound on the energy product is for a coercivity as large as that field.", "The anisotropy is for 0 K, and includes the dipolar energy. We haven't tested the orbital moments against measurements.", "An element's sites are numbered as they come in the structure.", "The remaining notes are on the crystal's structure and ground state.", "r²SCAN puts the magnetic metals Cr, Fe and Co too low in energy beside many of their compounds, so one that has been made can seem unstable, most of all where that element is among its competing phases.", "r²SCAN can give a metal moments that are too large, or that the real one lacks, and can choose the wrong order."], "caution": "The crystal's structure or ground state is in some doubt; see the notes after the results.", "structure": {"cell": {"a": 4.063, "c": 16.05}, "sites": [["La", "3a", 0, 0, 0], ["Fe", "3a", 0, 0, 0.1973], ["Fe", "3a", 0, 0, 0.5066], ["Si", "3a", 0, 0, 0.8096]], "relaxed_in": "r²SCAN", "starting_structure": "a calculated one from the Alexandria database"}, "values": {"anisotropy_constant_MJ_per_m3": 0.5, "anisotropy_energy_meV_per_magnetic_atom": 0.12, "easy_axis": "c", "direction_is_clear_of_the_k_point_error": true, "anisotropy_field_T": 2.2, "magnetic_hardness_parameter": 1.39, "bound_on_the_energy_product_kJ_per_m3": 64, "spin_magnetisation_T": 0.57, "orbital_moments_μB": {"spins along c": {"La": -0.02, "Fe1": 0.043, "Fe2": 0.049, "Si": -0.005}, "spins along a": {"La": -0.019, "Fe1": 0.057, "Fe2": 0.065, "Si": -0.001}}}, "ground_state": {"method": "r²SCAN", "program": "dft", "energy_above_hull_meV_per_atom": 145, "magnetic_order": "ferromagnetic", "kind_of_order_is_decided_in_this_method": false}, "notes_on_the_results": {"notes": ["Spin–orbit coupling is added to the collinear state by second variation. In r²SCAN the spin moments within atomic spheres are La −0.26, Fe1 2.47, Fe2 2.23, Si −0.04 μB.", "The easy axis is c. Spins at right angles to it, along a, cost 0.118 meV per magnetic atom more, so K = 0.50 MJ/m³, to within about 0.05 from the k-points and how they are summed.", "In meV per magnetic atom, the energy along a less that along c is made of +0.201 from spin–orbit coupling in second variation with smearing, −0.022 from removing the smearing and −0.061 from the dipolar fields between the atoms (without a sample's shape). Half the change in each element's spin–orbit energy is La +0.020, Fe +0.177, Si +0.003. That splits what two elements cause together equally between them, and would add up to the first part if second order were exact.", "Orbital moments are means over a site's atoms, projected on orthogonalised (Löwdin) atomic orbitals, in second variation, and positive where parallel to the atom's spin.", "The dipolar part is summed over the spin density of the run without spin–orbit coupling. It leaves out each atom's field on itself, taking an atom to be all the points that lie nearest to it. With touching spheres as the atoms, it would be −0.066 meV per magnetic atom, in place of −0.061.", "In its projected form, r²SCAN sees the spin density only along the direction that is being tested, so a tilt of the spins away from that direction has no exchange field.", "The finest k-mesh has 18,225 points. The directions' energies are summed on it by tetrahedra, which have no smearing but converge more slowly with the k-mesh. The density, the spin and orbital moments and the elements' shares have a Gaussian smearing of 0.1 eV. The PAW data and the cutoff, of 561 eV, are the defaults of the DFT code.", "The remaining notes are on the crystal's structure and ground state.", "The magnetic order is undecided, since the lowest states are too close to rank with confidence."]}, "run_times": {"this_property": ["r²SCAN single point (4 atoms, 675 k-points, spin-polarised): 24 s on 4 vCPUs (Intel Xeon).", "NumPy and SciPy, dipolar sum over the spin density: 2 s on 4 vCPUs (Intel Xeon).", "r²SCAN single point with force-theorem magnetic anisotropy, continued from the converged state, 2 runs (4 atoms, 675 k-points, spin-polarised): 3.0 min (5,400-point k-mesh for the non-self-consistent bands) and 6.2 min (18,225-point k-mesh for the non-self-consistent bands) on 4 vCPUs (Intel Xeon).", "Together these used 38 vCPU-minutes."]}}